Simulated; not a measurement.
{"formula": "SnSi2O6", "space_group": "C2/c", "property": "spin–orbit splittings at the band edges", "method": {"name": "r²SCAN with spin–orbit coupling", "program": "dft", "known_error": "In our tests on 11 semiconductors with no atom heavier than tellurium, r²SCAN's split-off energies were typically 5% under the measured ones (in Carrier and Wei, arXiv:cond-mat/0403409), while its gaps are usually too narrow, and its spin splittings have had only one test against measurement (Sakano et al., arXiv:1205.3005)."}, "notes": ["The bands, and so the gap, were made self-consistent with spin–orbit coupling, with no atom moved.", "The crystal has an inversion, which with time reversal keeps every level twofold, so no band's spins are split.", "Coordinates of k are in the reciprocal axes of the conventional cell.", "The remaining notes are on the crystal's structure and ground state.", "The gap in r²SCAN is typically 20 to 30% too narrow, by our tests."], "structure": {"cell": {"a": 9.703, "b": 8.918, "c": 5.355, "beta": 109.59}, "sites": [["Sn", "4e", 0, 0.1085, 0.25], ["Si", "8f", 0.1982, 0.4163, 0.2387], ["O", "8f", 0.1195, 0.0689, 0.6461], ["O", "8f", 0.143, 0.4935, 0.4618], ["O", "8f", 0.1474, 0.2452, 0.1975]], "relaxed_in": "r²SCAN", "starting_structure": "a calculated one from the Materials Project"}, "values": {"r²SCAN_gap_without_the_coupling_eV": 4.11, "r²SCAN_gap_with_the_coupling_eV": 4.12, "valence_top_at": "near k = (0.01, 0.72, 0)", "conduction_bottom_at": "Γ", "valence_spin_splitting_meV": 0, "valence_spin_splitting_coefficient_α_eV_Å": 0, "conduction_spin_splitting_meV": 0, "conduction_spin_splitting_coefficient_α_eV_Å": 0}, "ground_state": {"method": "r²SCAN", "program": "dft", "energy_above_hull_meV_per_atom": 52, "magnetic_order": "none"}, "notes_on_the_results": {"notes": ["Without the coupling, neither edge is a threefold level that lies clear of the other bands, so no split-off energy is given."]}, "run_times": {"this_property": ["r²SCAN+SOC single point with band energies (18 atoms, 45 k-points, with a search for the band edges over many further k-points): 2.3 min on 16 vCPUs (AMD EPYC)."]}}